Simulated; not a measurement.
{"property": "core-level binding energies and their shifts (XPS)", "surface": "bare cubic TaN(100), distorted", "species": "SiH2Cl2 (dichlorosilane), after a reaction on the surface. It is split into ClH2Si (bonded to the surface's Ta) and Cl (bonded to the surface's Ta). Within the adsorbate 1 Si–Cl bond opened.", "series": ["Core levels of the products of the adsorption of the chlorosilanes on bare cubic TaN(100), distorted, changing the number of Cl", "Core levels of the products of the adsorption of the disubstituted silanes, SiH2X2, on bare cubic TaN(100), distorted, changing the group X", "Core levels of the products of the adsorption of SiH2Cl2 on the bare (100) faces of cubic nitrides and carbides, changing the compound"], "slab": "The slab was cut from the bulk crystal, with 3 atomic layers. The lowest is held at the bulk's places. The best arrangements from annealing with the learned potential PET-MAD-S were at most 0.01 eV lower in DFT. Here its cell has 48 Ta, 48 N, Si, 2 H and 2 Cl in all, on 1.54 nm², which makes 0.65 of the added species per nm². Real cubic TaN has vacancies. This perfect, thin slab distorts, which lifts one top N in four and lowers the energy by about 0.17 eV for each top Ta. That pattern is this cell's, not a measured one, and an adsorbate can change it. The clean face is metastable, as a rearranged form of a slab of 64 atoms lies about 0.9 eV lower in r²SCAN+rVV10.", "definition": "A binding energy is the energy that takes one electron out of that atom's core shell, with the other electrons relaxed and the nuclei held, as in the main line of an X-ray photoelectron spectrum (XPS). It counts from the Fermi level. For a shift from a gas, the clean face's work function is added. A shift is this line less the other, so that a positive one is a higher binding energy. Its initial-state part is the change in the depth of the shell's Kohn–Sham level without a hole, and its final-state part is the rest, which is negative where the hole is better screened. Satellites, multiplets and vibrations are left out.", "method": "Plane-wave PAW DFT in VASP 6.6.1, in r²SCAN, RPBE and PBEsol, all on that one structure, with a cutoff of 450 eV, real-space projectors, Gaussian smearing of 0.15 eV, a Γ-centred 3×3 mesh, and the Coulomb kernel cut off across the vacuum. The PAW files are Ta_pv, N_GW, Si_GW, H and Cl_GW. Each energy is the difference of two self-consistent total energies, with and without the hole (ΔSCF). The hole is spherical and has no spin, and the rest of the core is frozen. The runs have no spin. The electron goes to the Fermi level. Our own classical correction, for a charge and its mirror image with the calculated dipole, takes out the repulsion of the hole's periodic images. Charges are Bader's, from critic2, and count the hole's own. They're only a rough guide to a shift, since a hole makes its atom's basin swell, and the border between two atoms of one element moves easily. So a species' gain of Bader electrons overstates what the hole draws from the slab, most of all where its atom is bonded to the surface. A bond here is a distance within about 0.4 Å of the sum of two covalent radii. For H that is 0.3 Å, so a line's fragment may be named without an H that bridges to the surface.", "scale": "The calculation gives only differences, so each functional is made to match one measured line of each element, which no shift depends on: Si 2p3/2 at 107.1 eV in SiH4 gas (our estimate from the 107.3 eV that Ozaki et al., 2016 give for Si 2p, which we take for the doublet's centre); Cl 2p3/2 at 207.39 eV in HCl gas (as given by Beach, 1985); Ta 4f7/2 at 21.6 eV from the Fermi level in tantalum (as given by the X-Ray Data Booklet); N 1s at 405.52 eV in NH3 gas (as given by Jana and Herbert, 2023).", "known_errors": "Our lab check was on faces of metals, clean and with atoms or small molecules. r²SCAN missed 19 measured shifts of the substrate's own top atoms by 0.07 eV on average, or 20% of their mean size (RPBE by 0.06 eV and PBEsol by 0.06 eV), and by 0.1 at most, and had the right sign in 15 of the 15 of 0.2 eV or more. It missed 34 binding energies by 0.20 eV on average, or 0.05% (RPBE by 0.26 eV and PBEsol by 0.27 eV), and by 0.7 at most. In a change of those from one species or surface to another it missed by 0.29 eV, or 23% of the changes' mean size. That met our own marks. It had no case like this one, with such a species on this sort of substrate, so these values' errors may be larger. The scale of Ta is set in a metallic crystal, and carries over to other materials less well. On such scales r²SCAN's binding energies of gases were off from measurements by -0.1 to +0.1 eV for Sn, -1.2 to -0.3 eV for Ti, -1.1 to -0.3 eV for Cr, +0.3 to +0.4 eV for Fe and +0.2 to +0.9 eV for Co (at most 0.3%), and no other element was tested. A distance between such a line and another element's has that error too, and shifts between like compounds should be surer. On the molecules by which we chose the PAW files, r²SCAN's shifts differed on average from those of all-electron PySCF, whose whole core relaxes, by 0.18 eV for Si (7%; 6 molecules; 0.11 eV in the final-state part alone), 0.09 eV for Cl (3%; 7 molecules; 0.03 eV in the final-state part alone), 0.19 eV for Ta (6%; 3 molecules; 0.07 eV in the final-state part alone) and 0.04 eV for N (1%; 8 molecules; 0.02 eV in the final-state part alone). In tests on Al, Cu or Ru, a line moved by 0.02 eV on average and 0.07 at most with the holes twice as far apart, at the same coverage (6 holes, in PBEsol); by 0.01 eV on average and 0.02 at most with a finer k-mesh (6 holes, in PBEsol); by 0.04 eV on average and 0.14 at most with a cutoff of 600 eV and exact projectors (6 holes, in r²SCAN). At the top of a tall species the holes' distance moved one by 0.11 eV. No thicker slab of a metal was tested. No shift of a surface species from a free molecule was checked against measurements, and such a one also has the error of the face's vacuum level. The lines are for this coverage, and include the field of the species in the other cells. In three PBEsol tests outside metals, a quarter of the coverage moved a line by 0.14 to 0.37 eV, or 14 to 27% of the species' change to the vacuum level. A line also depends on its structure: bonds 0.02 Å shorter moved one molecule's Hf 4f by 0.22 eV.", "substrate": {"about": "Its own lines are of a hole in a supercell of 128 atoms of the bulk crystal, at the slab's calculated lattice. The scales' crystals have lattices of their own, so even a pure metal's line can differ a little from the one that sets its scale.", "doubt": "Ta's levels in the clean slab's middle lie 0.8 eV higher than the bulk's, from the Fermi level in r²SCAN. So the slab is probably too thin, or too distorted, and its lines and shifts may be off by as much.", "binding_energy_eV": {"Ta 4f7/2": {"r²SCAN": 24.02, "RPBE": 23.92, "PBEsol": 23.89}, "N 1s": {"r²SCAN": 398.42, "RPBE": 398.45, "PBEsol": 398.64}}, "clean_face's_work_function_eV": {"r²SCAN": 3.28, "RPBE": 3.18, "PBEsol": 3.49}, "work_function_with_the_species_in_r²SCAN_eV": 3.92}, "lines": [{"line": "Si 2p3/2", "atom": "Si1", "which_is": "Si in ClH2Si, bonded to 2 H and Cl, and to Ta of the surface", "atoms_like_it_with_itself": 1, "bond_lengths_ang": {"H": [1.49, 1.49], "Cl": [2.25], "surface Ta": [2.63]}, "height_over_the_clean_face's_outermost_heavy_atom_ang": 2.0, "binding_energy_eV": {"r²SCAN": 100.53, "RPBE": 100.5, "PBEsol": 100.48}, "shifts": [{"from": "free SiH2Cl2's Si bonded to 2 H and 2 Cl", "eV": {"r²SCAN": -5.04, "RPBE": -5.01, "PBEsol": -4.76}, "initial-state_part_in_r²SCAN_eV": -2.16, "final-state_part_in_r²SCAN_eV": -2.88}], "in_r²SCAN": {"bader_charge_without_and_with_the_hole_e": [1.56, 0.84], "species'_gain_of_bader_electrons_with_the_hole": 0.86, "correction_for_the_hole's_images_already_included_eV": -0.01}}, {"line": "Cl 2p3/2", "atom": "Cl2", "which_is": "Cl, bonded to Ta of the surface", "atoms_like_it_with_itself": 1, "bond_lengths_ang": {"surface Ta": [2.4]}, "height_over_the_clean_face's_outermost_heavy_atom_ang": 1.8, "binding_energy_eV": {"r²SCAN": 198.45, "RPBE": 198.46, "PBEsol": 198.42}, "shifts": [{"from": "free SiH2Cl2's Cl bonded to Si", "eV": {"r²SCAN": -4.72, "RPBE": -4.74, "PBEsol": -4.55}, "initial-state_part_in_r²SCAN_eV": -2.04, "final-state_part_in_r²SCAN_eV": -2.68}], "in_r²SCAN": {"bader_charge_without_and_with_the_hole_e": [-0.67, -0.01], "species'_gain_of_bader_electrons_with_the_hole": 0.41, "correction_for_the_hole's_images_already_included_eV": -0.02}}, {"line": "Cl 2p3/2", "atom": "Cl3", "which_is": "Cl in ClH2Si, bonded to Si, and to Ta of the surface", "atoms_like_it_with_itself": 1, "bond_lengths_ang": {"Si": [2.25], "surface Ta": [2.6]}, "height_over_the_clean_face's_outermost_heavy_atom_ang": 2.0, "binding_energy_eV": {"r²SCAN": 200.1, "RPBE": 200.04, "PBEsol": 199.99}, "shifts": [{"from": "free SiH2Cl2's Cl bonded to Si", "eV": {"r²SCAN": -3.08, "RPBE": -3.16, "PBEsol": -2.98}, "initial-state_part_in_r²SCAN_eV": -0.45, "final-state_part_in_r²SCAN_eV": -2.63}], "in_r²SCAN": {"bader_charge_without_and_with_the_hole_e": [-0.73, -0.08], "species'_gain_of_bader_electrons_with_the_hole": 0.5, "correction_for_the_hole's_images_already_included_eV": -0.02}}, {"line": "Ta 4f7/2", "atom": "Ta4", "which_is": "surface Ta bonded to 5 N, and to Cl of the species", "atoms_like_it_with_itself": 2, "bond_lengths_ang": {"N": [2.2, 2.23, 2.24, 2.25, 2.3], "species Cl": [2.6]}, "height_over_the_clean_face's_outermost_heavy_atom_ang": -0.6, "binding_energy_eV": {"r²SCAN": 23.95, "RPBE": 23.81, "PBEsol": 23.78}, "shifts": [{"from": "the substrate's own line", "eV": {"r²SCAN": -0.07, "RPBE": -0.1, "PBEsol": -0.11}, "initial-state_part_in_r²SCAN_eV": -0.16, "final-state_part_in_r²SCAN_eV": 0.09}], "in_r²SCAN": {"bader_charge_without_and_with_the_hole_e": [1.85, 1.35], "range_of_the_like_atoms'_initial-state_shifts_from_this_one_eV": [0.0, 0.25], "correction_for_the_hole's_images_already_included_eV": 0.0}}, {"line": "Ta 4f7/2", "atom": "Ta5", "which_is": "surface Ta bonded to 5 N, and to Si of the species", "atoms_like_it_with_itself": 1, "bond_lengths_ang": {"N": [2.21, 2.23, 2.26, 2.28, 2.31], "species Si": [2.63]}, "height_over_the_clean_face's_outermost_heavy_atom_ang": -0.6, "binding_energy_eV": {"r²SCAN": 23.59, "RPBE": 23.46, "PBEsol": 23.42}, "shifts": [{"from": "the substrate's own line", "eV": {"r²SCAN": -0.43, "RPBE": -0.45, "PBEsol": -0.47}, "initial-state_part_in_r²SCAN_eV": -0.55, "final-state_part_in_r²SCAN_eV": 0.12}], "in_r²SCAN": {"bader_charge_without_and_with_the_hole_e": [1.73, 1.18], "correction_for_the_hole's_images_already_included_eV": 0.0}}], "agreement_of_the_functionals": {"shifts_whose_sign_they_agree_on": 4, "shifts_whose_sign_they_disagree_on": 0, "other_shifts_within_0.1_eV_of_zero_in_one_or_more": 1, "their_mean_span": "0.15 eV, or 5% of the shifts' mean size"}, "clean_face's_top_atoms'_binding_energies_in_r²SCAN_eV": ["Ta bonded to 5 N, 0.7 Å deep: 23.85"], "structure": {"about": "In Å, with z along the outward normal. The atoms with lines are numbered, and the rest of the species and the slab's nearest atoms follow.", "cell_ang": [[12.409, 0.0, 0.0], [0.0, 12.409, 0.0], [0.0, 0.0, 18.0]], "atoms": ["Si1 0.00 0.00 0.00", "Cl2 3.73 0.24 -0.14", "Cl3 -2.24 0.19 -0.03", "Ta4 -2.64 0.23 -2.60", "Ta5 0.54 0.08 -2.57", "H 0.28 1.11 0.96", "H 0.09 -1.25 0.81", "N -4.20 1.71 -2.19", "N 2.11 -1.45 -2.27", "N -2.69 -0.02 -4.81", "N 2.03 1.73 -2.44", "N -4.12 -1.43 -2.38", "N -0.99 1.76 -2.55", "N -1.09 -1.48 -2.56", "N 0.64 0.30 -4.87", "Ta 3.54 0.14 -2.53", "Ta -4.02 1.68 -4.60", "Ta 1.97 -1.37 -4.57", "Ta -2.66 3.16 -2.67", "Ta -0.93 -1.28 -4.74", "Ta -1.11 1.57 -4.74", "Ta -5.59 0.14 -2.69", "Ta 0.59 -2.89 -2.68", "Ta -4.30 -1.43 -4.70", "Ta 2.26 1.70 -4.70", "N 5.17 1.74 -2.59", "Ta -2.72 -3.08 -2.66", "Ta 0.66 3.38 -2.67", "N -7.20 -1.43 -2.58"]}, "run_times": ["the ground state of a slab in VASP, in PBEsol and then RPBE and then r²SCAN (101 atoms): 1,409 s on 16 vCPUs (AMD EPYC).", "a core hole of a slab in VASP, in PBEsol and then RPBE and then r²SCAN, 5 runs (101 atoms): 2,214 to 2,802 s each on 16 vCPUs (AMD EPYC)."]}